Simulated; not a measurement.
{"formula": "RbGa(SeO4)2", "space_group": "C2/m", "property": "relaxed structure and formation energy", "method": {"name": "r²SCAN", "program": "dft", "known_error": "On oxides and halides in our tests, it missed measured formation enthalpies by 0.07 eV per atom and volumes by 1% on average. Its competing phases and elements may have used any of our builds. Put on one zero, their energies agreed within 0.13 meV per atom in nine of ten, but about one magnetic run in fifty ended in another state."}, "notes": ["A learned potential took the relaxation's first steps, and DFT finished it. No distortion of lower symmetry was looked for, except any that an order of spins or orbitals brings, so the crystal may be unstable against one.", "The hull is built from a list of measured and predicted phases of these elements, in the same method. Most of those were relaxed by a learned potential and then loosely by DFT, which in a few left the potential's cell as it was.", "A label such as O1 counts that element's sites, in the structure's order.", "The formation energy is relative to bcc Rb, α-Ga, trigonal Se and O₂ molecules.", "The gap in r²SCAN is typically 20 to 30% too narrow, by our tests."], "structure": {"cell": {"a": 8.272, "b": 5.376, "c": 8.318, "beta": 96.36}, "sites": [["Rb", "2a", 0, 0, 0], ["Ga", "2c", 0, 0, 0.5], ["Se", "4i", 0.377, 0, 0.6885], ["O", "4i", 0.2358, 0, 0.5324], ["O", "4i", 0.3159, 0, 0.866], ["O", "8j", -0.0054, 0.252, 0.6731]], "relaxed_in": "r²SCAN", "before_relaxation": {"source": "a calculated one from the Open Quantum Materials Database", "space_group": "C2/m", "cell": {"a": 8.178, "b": 5.389, "c": 8.108, "beta": 96.37}, "sites": [["Rb", "2a", 0, 0, 0], ["Ga", "2c", 0, 0, 0.5], ["Se", "4i", 0.3778, 0, 0.6949], ["O", "4i", 0.2399, 0, 0.5258], ["O", "4i", 0.312, 0, 0.8785], ["O", "8j", 0.0005, 0.2506, 0.6817]]}}, "values": {"formation_energy_eV_per_atom": -1.233, "energy_above_hull_meV_per_atom": 0, "cohesive_energy_eV_per_atom": 3.85, "band_gap_eV": 3.77, "gap_is_direct": false, "least_direct_gap_eV": 3.87, "density_g_per_cm3": 3.99, "volume_Å3_per_atom": 15.32, "magnetic_order": "none", "dimensions_of_bonding": 3, "is_polar": false, "nearest_neighbours_Å": {"Se–O": 1.61, "Ga–O": 1.94, "Rb–O": 2.95}, "neighbours": {"Rb": "10 O (2 at 2.95, 4 at 3.03 and 4 at 3.23 Å)", "Ga": "6 O (2 at 1.94 and 4 at 1.98 Å) [GaO₆ octahedron, angles 86 to 94°]", "Se": "4 O (1 at 1.61, 1 at 1.65 and 2 at 1.66 Å) [SeO₄ tetrahedron, angles 107 to 117°]", "O1": "1 Se at 1.65 Å and 1 Ga at 1.94 Å (Se–O–Ga 136°)", "O2": "1 Se at 1.61 Å and 3 Rb (1 at 2.95 and 2 at 3.23 Å)", "O3": "1 Se at 1.66 Å, 1 Ga at 1.98 Å (Se–O–Ga 132°) and 1 Rb at 3.03 Å"}, "lowest_mixture_of_other_formulas": [{"formula": "RbGa(SeO3)(SeO4)", "space_group": "R-3m", "share_of_atoms": 0.917, "formation_energy_eV_per_atom": -1.304, "structure_is_by_analogy": true}, {"formula": "O2", "space_group": "C2/m", "share_of_atoms": 0.083, "formation_energy_eV_per_atom": -0.028, "structure_is_from": "the Materials Project"}], "energy_above_that_mixture_meV_per_atom": -36}, "notes_on_the_results": {"notes": ["Through its 6 O, Ga shares corners with 6 Se. Through its 4 O, Se shares corners with 3 Ga. That count leaves out Rb.", "Learned potentials relaxed some other structures of this formula and put them higher, and DFT didn't calculate them. The nearest is in space group P321, and is estimated to lie about 65 meV per atom higher.", "The relaxed crystal is itself among the listed phases, one from OQMD.", "No moments survive from a start with parallel spins.", "The band gap is indirect, from the zone-boundary point k = (1, 0, 0) to Γ. The least direct gap lies at Γ. Here k is in the reciprocal axes of the conventional cell."]}, "run_times": {"relaxation_and_ground_state": ["The learned potential PET-MAD, first guess at the structure, which DFT may not use (12 atoms): 12 s on 4 vCPUs (Intel Xeon).", "r²SCAN single point, 2 runs (12 atoms): 10 s (50 k-points, spin-polarised) and 21 s (240 k-points) on 4 vCPUs (Intel Xeon).", "r²SCAN relaxation (12 atoms, 50 k-points, 6 steps): 13 s on 4 vCPUs (Intel Xeon).", "r²SCAN single point with band energies (12 atoms, 50 k-points, bands at 102 k-points): 7 s on 16 vCPUs (Intel Xeon).", "r²SCAN single point with band energies (12 atoms, 50 k-points, bands at 10 k-points): 10 s on 4 vCPUs (Intel Xeon).", "Together these used 6.3 vCPU-minutes."]}}